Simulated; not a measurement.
{"formula": "BaCdSiSe4", "space_group": "Ama2", "property": "refractive index and optical absorption", "method": {"name": "r²SCAN+rVV10 by independent particles, moved to HSE06's gap, without excitons, local fields, phonons or spin–orbit coupling", "program": "dft", "known_error": "In our tests on 54 crystals with direct gaps over 1.2 eV, it missed the refractive index measured below the gap by 3% on average, while Abbe numbers were about a quarter too high, and absorption near the edge was often only half the measured."}, "notes": ["The onsets share the error of HSE06's gap. In our tests on 150 semiconductors to which it gave 1 to 4 eV, HSE06 missed the measured gap by 0.3 eV on average, and was up to about 1 eV too narrow in ionic ones.", "Coordinates of k are in the reciprocal axes of the conventional cell.", "The remaining notes are on the crystal's structure and ground state.", "The gap in r²SCAN+rVV10 is typically 20 to 30% too narrow, by our tests."], "structure": {"cell": {"a": 11.211, "b": 10.898, "c": 6.676}, "sites": [["Ba", "4a", 0, 0, 0], ["Cd", "4b", 0.25, 0.1662, 0.4265], ["Si", "4b", 0.25, 0.2824, 0.9833], ["Se", "4b", 0.25, 0.1043, 0.7986], ["Se", "4b", 0.25, 0.4359, 0.7568], ["Se", "8c", 0.0862, 0.2745, 0.1873]], "relaxed_in": "r²SCAN+rVV10", "starting_structure": "a calculated one, made by putting other elements into a structure from the Materials Project or the Crystallography Open Database and relaxing it with the learned potential PET-OMat"}, "values": {"refractive_index_at_long_wavelengths": 2.34, "electronic_permittivity": 5.47, "refractive_index_at_589_nm": 2.46, "refractive_index_at_589_nm_by_polarisation": {"along a": 2.38, "along b": 2.46, "along c": 2.54}, "birefringence_at_long_wavelengths": 0.13, "birefringence_at_589_nm": 0.157, "abbe_number": 14, "onset_of_direct_absorption_at_1_per_μm_eV": 3.53, "onset_above_band_gap_eV": 0.49, "onset_of_direct_absorption_at_10_per_μm_eV": 3.87, "direct_absorption_at_589_nm_per_μm": 0, "efficiency_of_an_ideal_solar_cell_0.5_μm_thick_by_direct_absorption_percent": 1.3}, "ground_state": {"method": "r²SCAN+rVV10", "program": "dft", "energy_above_hull_meV_per_atom": 0, "magnetic_order": "none"}, "notes_on_the_results": {"notes": ["Every transition is moved up by 0.53 eV, which makes the least direct gap 3.04 eV, as in HSE06. That is also its band gap.", "The transition across r²SCAN+rVV10's least direct gap, at the zone-boundary point k = (0, 1, 0), is weak: its Kane energy 2|p|²/m is 0.01 eV, as a mean over polarisations (0.00 along a, 0.04 along b and 0.00 along c). The first transition at that point whose mean Kane energy is 1 eV or more lies 1.66 eV higher.", "Direct absorption that is under 1 per μm, but can still matter in a thick piece, begins at the least direct gap of 3.04 eV.", "Some polarisation reaches 1 per μm at 3.47 eV, and at 3.64 eV all of them do, a spread of 0.17 eV. By axis, it is first reached at 3.47 eV along a, 3.59 eV along b and 3.64 eV along c.", "Up to 10 eV, the mean ε₂, smoothed by 0.1 eV, has peaks of 9.6 at 5.4 eV and 8.9 at 6.7 eV.", "Sunlight (AM1.5G) offers 1.6 mA/cm² above the band gap of 3.04 eV, of which a film 500 nm thick on a mirror, with no reflection at its front, absorbs 0.5. With only the radiative loss of a perfect absorber with that gap, a film's efficiency would be 1.3%."]}, "run_times": {"this_property": ["HSE06 single point with band energies (14 atoms, 32 k-points, bands at 1 k-point): 16 s on 16 vCPUs (AMD EPYC).", "r²SCAN+rVV10 single point with independent-particle optics (14 atoms, 48 k-points, 24-point k-mesh for the optics, 180 bands, k·p interpolation between the k-points): 2.8 min on 4 vCPUs (Intel Xeon).", "r²SCAN+rVV10 single point with independent-particle optics (14 atoms, 48 k-points, 1 k-point for the optics, 41 empty bands): 1.8 min on 4 vCPUs (Intel Xeon).", "Together these used 23 vCPU-minutes."]}}